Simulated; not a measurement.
{"material": "amorphous SiO₂/largely crystalline HfO₂ with an oxide layer of 50% In and 50% U", "family": "dipole layers between amorphous silica and largely crystalline hafnia", "design": {"dopant": "U", "codopant": "In", "share": 50}, "added_cations_1e14_per_cm2": {"In": 3.63, "U": 3.63}, "method": "Learned potentials made this structure. NEP89 quenched the two films, and PET-MAD relaxed them, and then, with every mass set to 25 u, melted the middle of the stack at 5000 K, held it at 3200 K for 4.5 ps, cooled it to 1400 K in 9 ps and then to 100 K, and relaxed it. r²SCAN at 500 eV (PAW, Γ point, dipole correction) then relaxed it for up to 12 steps, towards 0.12 eV/Å. Atoms tagged 0 stayed where the potentials put them, and those tagged 2 moved as one body. The undoped stacks' and crystalline oxides' values were calculated beforehand in the DFT code, with the same PAW files. A threshold shift is the vacuum step of a blank, which is the same stack with a layer of HfO₂, less this stack's.", "check_against_measurements": "This method missed its check: for six elements, differences between mean shifts were 0.32 V off, where 0.25 was allowed and predicting no change gives 0.44. That supports a large change's direction, and not its size. The other quantities are unchecked. No measured shift was compared for In. No measured shift was compared for U.", "limits": "There is no silicon channel, gate metal or fixed charge, and the layer was put at the interface by hand. The potentials have no explicit long-range electrostatics. PET-MAD's energies favour large dipoles more than r²SCAN's do, so it probably exaggerates differences between layers. The slab's free faces can set its gap. The melt's height is fixed by an assumed volume for each oxide, which the added thickness mostly repeats.", "note": "This is one small glass. Its step scatters from glass to glass by 0.6 to 1.2 V, depending on the layer, so only the mean of many is a prediction. A state's shares are as the DFT code divides it among the atoms, and another division would give other shares.", "zero_of_the_shifts": "The blank only adds HfO₂ to HfO₂, which should shift nothing, yet its vacuum step lies 0.26 ± 0.05 V from that of the stack with no layer, for an unknown cause. So the zero of these shifts is unsure by about that much, and those from the blank were mostly more negative than the measured ones. This layer's mean shift is negative from the blank and positive from the stack with no layer, so the calculation doesn't show which way it moves a threshold.", "threshold_shift_of_all_cells_V": {"mean": -0.14, "standard_error": 0.062, "cells": 125, "mean_from_the_stack_with_no_layer": 0.115}, "r2SCAN": {"vacuum_step_hafnia_less_silica_eV": -1.329, "slab_gap_eV": 1.641, "highest_filled_state_shares": {"O": 0.95, "Si": 0.0, "Hf": 0.05, "In": 0.0, "U": 0.0}, "lowest_empty_state_shares": {"O": 0.11, "Si": 0.0, "Hf": 0.01, "In": 0.0, "U": 0.89}, "threshold_shift_V": -0.279, "largest_force_left_eV_per_angstrom": 0.479, "dopants": {"In": {"effective_coordination_number": 4.32, "oxygen_bond_angstrom": 2.089, "share_of_its_oxygens_on_Si": 0.56, "share_of_its_oxygens_on_Hf": 0.44}, "U": {"effective_coordination_number": 4.34, "oxygen_bond_angstrom": 2.014, "share_of_its_oxygens_on_Si": 0.3, "share_of_its_oxygens_on_Hf": 0.55}}, "Si_O_Si_bridges": 41, "oxygens_on_one_Si": 14, "O_O_bonds": 0}, "structure_from_the_learned_potentials": {"cell_angstrom": [10.5, 10.5, 30.0], "elements": "O O O Si O Si O Si O O O Si Si O Si O Si O O Si O O O Si Si O O O Si Si O Si O Si O Si O Si O Si O O Si O Si O O O O Si O O O O O O O O O O Si O Si O Si O O O O O Si O Hf Hf O Hf O O O O O O Hf O Hf Hf O Hf O Hf O O O O O Hf Hf Hf O O Hf O Hf O O O O Hf Hf O O O Hf O O O Hf O O Hf O O O Hf O O O O O O Hf O Hf O O O Hf O O Hf O O Hf O O O In O U O O In O O O O O U O In O O O O O In O U U O", "tags": "11101001101000111110100100000011100101010110010010110101001111001000111022211212212212111122111211121212112121212212112221222121211121221212122111111111111111111111111111", "positions_angstrom": [[2.481, 6.069, 10.2], [0.558, 1.91, 14.18], [4.364, 0.325, 9.969], [3.048, 6.274, 8.696], [7.587, 6.362, 11.782], [3.704, 4.766, 6.231], [3.866, 1.414, 7.741], [2.325, 6.697, 13.739], [6.198, 8.224, 12.969], [5.513, 8.206, 5.616], [0.385, 2.585, 19.157], [8.765, 9.824, 6.549], [5.03, 0.634, 8.558], [2.208, 0.648, 5.792], [2.026, 9.314, 11.92], [3.396, 2.617, 14.44], [5.637, 7.145, 9.259], [8.135, 4.505, 10.144], [8.393, 1.692, 10.087], [8.962, 6.721, 6.74], [6.607, 3.772, 11.917], [8.94, 5.704, 8.02], [10.147, 10.12, 5.704], [10.11, 2.135, 12.941], [7.987, 1.631, 8.536], [7.657, 6.452, 5.77], [0.04, 3.918, 9.177], [5.44, 9.821, 7.667], [5.764, 9.775, 6.06], [8.961, 4.293, 8.816], [6.368, 0.851, 18.34], [7.449, 8.476, 16.55], [1.289, 1.47, 9.315], [3.611, 1.467, 6.141], [2.461, 5.691, 5.628], [1.861, 5.147, 11.37], [8.666, 0.412, 7.739], [9.645, 10.034, 11.656], [1.766, 6.825, 7.875], [0.993, 10.351, 9.344], [6.324, 6.992, 7.814], [5.723, 5.681, 10.051], [4.509, 0.558, 11.578], [6.371, 1.542, 8.608], [6.106, 6.777, 6.208], [6.028, 0.155, 11.914], [8.414, 3.063, 7.886], [5.112, 5.533, 5.805], [1.959, 9.426, 10.287], [1.471, 6.856, 6.266], [6.406, 8.164, 10.248], [8.462, 8.955, 11.696], [4.819, 0.511, 5.464], [0.988, 6.26, 14.571], [8.879, 8.308, 7.145], [4.416, 2.155, 11.938], [3.632, 4.993, 7.851], [3.628, 3.132, 5.818], [0.551, 9.816, 12.443], [10.05, 10.156, 10.087], [7.134, 8.028, 11.715], [3.542, 7.186, 14.732], [1.202, 9.896, 6.211], [1.726, 8.403, 5.731], [6.906, 5.081, 10.985], [1.096, 9.805, 7.815], [4.09, 7.516, 8.894], [7.354, 10.024, 5.732], [9.053, 0.854, 12.586], [2.651, 5.355, 12.798], [0.88, 2.834, 10.104], [10.402, 6.494, 5.998], [4.109, 9.534, 24.102], [9.366, 9.529, 24.114], [5.256, 0.781, 24.536], [1.917, 5.806, 19.68], [5.828, 3.725, 18.125], [0.329, 2.529, 22.717], [7.164, 9.977, 15.958], [5.581, 6.033, 22.717], [5.252, 4.284, 24.531], [1.582, 7.549, 20.851], [4.105, 6.031, 24.101], [8.111, 2.53, 22.531], [3.415, 7.626, 16.875], [1.447, 0.781, 22.999], [7.711, 5.632, 18.281], [7.32, 4.672, 16.546], [9.193, 3.48, 13.255], [2.604, 2.567, 20.215], [0.332, 9.531, 22.719], [8.107, 6.033, 22.53], [3.438, 7.124, 19.103], [8.324, 2.573, 19.557], [1.3, 1.045, 20.848], [1.441, 7.78, 22.995], [3.239, 8.643, 20.392], [9.734, 3.084, 20.759], [7.108, 7.75, 20.788], [2.815, 0.786, 24.474], [0.652, 0.452, 18.92], [0.009, 7.776, 24.529], [4.018, 3.843, 17.225], [5.251, 7.782, 24.532], [0.317, 1.109, 17.03], [5.036, 9.54, 19.867], [8.07, 0.782, 24.492], [4.278, 0.366, 18.364], [4.106, 2.531, 24.104], [2.577, 1.56, 18.361], [2.854, 6.028, 22.512], [4.305, 9.384, 17.116], [1.443, 4.279, 22.996], [2.86, 9.542, 22.514], [0.654, 5.511, 18.233], [5.587, 9.534, 22.722], [6.35, 2.634, 19.701], [6.585, 4.349, 20.845], [2.812, 4.282, 24.47], [9.363, 2.527, 24.114], [0.326, 6.028, 22.714], [3.162, 4.22, 19.119], [8.066, 7.782, 24.487], [6.697, 4.282, 23.013], [0.008, 4.278, 24.531], [4.527, 1.673, 16.668], [2.859, 2.529, 22.513], [2.258, 10.295, 15.17], [2.812, 7.783, 24.464], [3.649, 5.658, 16.891], [7.713, 5.867, 20.218], [5.114, 5.334, 13.1], [9.361, 6.027, 24.113], [7.862, 2.748, 16.526], [8.065, 4.28, 24.487], [8.115, 9.539, 22.531], [6.518, 1.339, 16.113], [0.013, 0.778, 24.534], [9.335, 7.305, 13.554], [6.701, 0.782, 23.016], [1.397, 4.164, 20.929], [5.586, 2.532, 22.723], [6.696, 7.782, 23.014], [8.921, 7.943, 16.3], [4.469, 1.862, 20.067], [2.358, 9.764, 19.133], [7.221, 1.756, 11.755], [1.913, 3.302, 16.456], [9.357, 5.527, 13.468], [7.548, 5.481, 14.579], [7.304, 8.622, 18.216], [10.425, 3.552, 17.378], [6.255, 1.948, 14.162], [6.864, 0.83, 20.929], [9.486, 4.865, 16.116], [1.561, 7.986, 17.001], [0.302, 5.396, 11.846], [2.016, 1.466, 15.742], [2.172, 7.855, 12.589], [5.714, 6.86, 14.342], [0.214, 2.333, 11.486], [9.334, 10.193, 19.475], [9.427, 4.948, 20.52], [3.302, 10.246, 12.319], [2.126, 3.676, 10.713], [0.044, 6.741, 16.515], [5.454, 4.178, 15.631], [7.282, 9.748, 19.81], [4.916, 3.468, 13.551], [6.258, 7.379, 16.227]]}, "structure_after_r2SCAN": {"cell_angstrom": [10.5, 10.5, 30.0], "elements": "O O O Si O Si O Si O O O Si Si O Si O Si O O Si O O O Si Si O O O Si Si O Si O Si O Si O Si O Si O O Si O Si O O O O Si O O O O O O O O O O Si O Si O Si O O O O O Si O Hf Hf O Hf O O O O O O Hf O Hf Hf O Hf O Hf O O O O O Hf Hf Hf O O Hf O Hf O O O O Hf Hf O O O Hf O O O Hf O O Hf O O O Hf O O O O O O Hf O Hf O O O Hf O O Hf O O Hf O O O In O U O O In O O O O O U O In O O O O O In O U U O", "tags": "11101001101000111110100100000011100101010110010010110101001111001000111022211212212212111122111211121212112121212212112221222121211121221212122111111111111111111111111111", "positions_angstrom": [[2.504, 6.048, 10.196], [0.675, 1.902, 14.059], [4.384, 0.399, 9.996], [3.048, 6.274, 8.696], [7.625, 6.358, 11.721], [3.704, 4.766, 6.231], [3.866, 1.414, 7.741], [2.412, 6.676, 13.632], [6.308, 8.288, 12.939], [5.513, 8.206, 5.616], [0.348, 2.507, 18.807], [8.765, 9.824, 6.549], [5.03, 0.634, 8.558], [2.208, 0.648, 5.792], [2.083, 9.262, 11.852], [3.498, 3.134, 14.791], [5.636, 7.152, 9.246], [8.147, 4.495, 10.154], [8.409, 1.686, 10.084], [8.962, 6.721, 6.74], [6.534, 3.733, 11.805], [8.94, 5.704, 8.02], [10.147, 10.12, 5.704], [10.152, 2.104, 12.879], [7.987, 1.631, 8.536], [7.657, 6.452, 5.77], [0.04, 3.918, 9.177], [5.44, 9.821, 7.667], [5.764, 9.775, 6.06], [8.961, 4.293, 8.816], [6.477, 0.867, 18.141], [7.521, 8.511, 16.38], [1.318, 1.474, 9.254], [3.611, 1.467, 6.141], [2.461, 5.691, 5.628], [1.92, 5.085, 11.334], [8.666, 0.412, 7.739], [9.71, 9.989, 11.633], [1.766, 6.825, 7.875], [1.027, 10.361, 9.322], [6.324, 6.992, 7.814], [5.724, 5.682, 10.009], [4.508, 0.58, 11.61], [6.371, 1.542, 8.608], [6.106, 6.777, 6.208], [6.032, 0.236, 11.952], [8.414, 3.063, 7.886], [5.112, 5.533, 5.805], [2.012, 9.433, 10.233], [1.471, 6.856, 6.266], [6.411, 8.173, 10.228], [8.533, 8.91, 11.627], [4.819, 0.511, 5.464], [1.079, 6.294, 14.473], [8.879, 8.308, 7.145], [4.236, 2.132, 12.117], [3.632, 4.993, 7.851], [3.628, 3.132, 5.818], [0.61, 9.723, 12.413], [10.098, 10.172, 10.076], [7.192, 8.016, 11.662], [3.625, 7.225, 14.596], [1.202, 9.896, 6.211], [1.726, 8.403, 5.731], [6.892, 5.087, 10.95], [1.096, 9.805, 7.815], [4.09, 7.516, 8.894], [7.354, 10.024, 5.732], [9.127, 0.793, 12.574], [2.736, 5.276, 12.758], [0.9, 2.822, 10.051], [10.402, 6.494, 5.998], [4.186, 9.555, 23.882], [9.443, 9.55, 23.894], [5.333, 0.802, 24.316], [2.061, 5.81, 19.472], [5.835, 3.801, 17.831], [0.407, 2.55, 22.498], [7.176, 9.98, 15.76], [5.658, 6.054, 22.497], [5.329, 4.305, 24.311], [1.717, 7.546, 20.636], [4.182, 6.052, 23.881], [8.189, 2.55, 22.311], [3.436, 7.663, 16.736], [1.524, 0.802, 22.78], [7.927, 5.581, 18.141], [7.37, 4.762, 16.393], [9.164, 3.388, 13.186], [2.691, 2.579, 19.958], [0.41, 9.552, 22.499], [8.184, 6.054, 22.31], [3.573, 7.132, 18.904], [8.34, 2.518, 19.39], [1.254, 1.176, 20.626], [1.519, 7.801, 22.776], [3.419, 8.608, 20.265], [9.836, 2.899, 20.539], [7.211, 7.748, 20.58], [2.893, 0.807, 24.255], [0.753, 0.361, 18.708], [0.086, 7.796, 24.309], [4.006, 3.883, 16.821], [5.328, 7.802, 24.313], [0.524, 0.567, 16.78], [5.198, 9.526, 19.691], [8.147, 0.802, 24.273], [4.381, 0.355, 18.196], [4.183, 2.552, 23.884], [2.617, 1.491, 18.144], [2.932, 6.048, 22.292], [4.435, 9.343, 16.998], [1.52, 4.3, 22.777], [2.938, 9.563, 22.294], [0.67, 5.694, 18.111], [5.664, 9.555, 22.502], [6.394, 2.717, 19.422], [6.638, 4.397, 20.609], [2.889, 4.303, 24.25], [9.441, 2.548, 23.894], [0.404, 6.049, 22.494], [3.2, 4.172, 18.803], [8.144, 7.803, 24.267], [6.774, 4.303, 22.793], [0.086, 4.299, 24.312], [4.632, 1.638, 16.516], [2.936, 2.55, 22.293], [2.59, 10.428, 14.925], [2.89, 7.804, 24.245], [3.407, 5.669, 16.673], [7.893, 5.842, 20.082], [5.213, 5.461, 12.838], [9.438, 6.048, 23.893], [7.901, 2.84, 16.344], [8.143, 4.301, 24.267], [8.193, 9.56, 22.311], [6.604, 1.355, 15.992], [0.09, 0.799, 24.314], [9.402, 7.249, 13.481], [6.778, 0.803, 22.796], [1.528, 4.172, 20.684], [5.663, 2.552, 22.503], [6.773, 7.803, 22.794], [9.004, 8.057, 16.085], [4.557, 1.88, 19.839], [2.532, 9.804, 19.116], [7.309, 1.762, 11.79], [1.69, 3.234, 16.434], [9.419, 5.473, 13.41], [7.599, 5.492, 14.373], [7.429, 8.678, 18.044], [10.371, 3.853, 17.349], [6.27, 2.136, 14.077], [6.894, 0.855, 20.717], [9.528, 5.027, 15.902], [1.621, 8.167, 16.89], [0.369, 5.325, 11.825], [2.058, 1.461, 15.662], [2.245, 7.769, 12.439], [5.755, 6.891, 14.24], [0.249, 2.302, 11.427], [9.414, 10.176, 19.342], [9.527, 4.779, 20.391], [3.357, 10.156, 12.291], [2.172, 3.632, 10.654], [0.133, 6.911, 16.33], [5.503, 4.51, 15.415], [7.382, 9.759, 19.668], [4.921, 3.632, 13.439], [6.404, 7.32, 16.124]]}, "run_times": ["melt and quench of 2 cells with the learned potential PET-MAD, 64 runs (170 atoms): 2,720 to 5,560 s each on 4 vCPUs (AMD EPYC, Intel Xeon).", "r²SCAN relaxation, 128 runs (170 atoms): 458 to 3,159 s each on 16 vCPUs (AMD EPYC, Intel Xeon).", "HSE06 single point, 4 runs (170 atoms): 828 to 1,350 s each on 16 vCPUs (AMD EPYC, Intel Xeon)."]}